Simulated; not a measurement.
{"formula": "LiScPo2", "space_group": "P-3m1", "property": "relaxed structure and formation energy", "method": {"name": "r²SCAN+rVV10", "program": "our DFT code", "known_error": "On compounds with a large volume per atom in our tests, it missed measured formation enthalpies by 0.06 eV per atom and volumes by 1.7% on average."}, "notes": ["A learned potential took the relaxation's first steps, and DFT finished it. No distortion of lower symmetry was looked for, except any that an order of spins or orbitals brings, so the crystal may be unstable against one.", "The hull is built from a list of measured and predicted phases of these elements, in the same method. Most of those were relaxed by a learned potential and then loosely by DFT, which in a few left the potential's cell as it was.", "In our tests the cohesive energies of 22 transition metals missed by 0.4 eV per atom on average, and a compound carries its elements' errors in proportion.", "Without spin–orbit coupling, which lowers free atoms of Tl, Pb, Bi and Po, the cohesive energy is too high.", "The density takes Po's mass number as 209.", "Nearly all the compounds of Po from which the hull is built are copies of like elements' compounds, so a missing competing phase is likelier than usual.", "Polonium has no stable isotope, so this crystal is radioactive.", "Without spin–orbit coupling, the gap in r²SCAN+rVV10 of a compound of Pb, Bi or Po can be far wider than the real one, as it is in PbTe and Bi₂Te₃.", "With spin–orbit coupling a gap in r²SCAN+rVV10 is usually too narrow, so it needn't be nearer the real one than the gap without."], "caution": "Some of these results are doubtful; see the notes after them.", "values": {"formation_energy_eV_per_atom": -1.108, "energy_above_hull_meV_per_atom": 0, "cohesive_energy_eV_per_atom": 3.79, "band_gap_eV": 0.59, "gap_is_direct": false, "least_direct_gap_eV": 1.22, "density_g_per_cm3": 7.05, "volume_Å3_per_atom": 27.65, "magnetic_order": "none", "formation_energy_with_spin_orbit_eV_per_atom": -1.005, "band_gap_with_spin_orbit_eV": 0.0, "states_at_fermi_level_with_spin_orbit_per_eV_per_atom": null, "dimensions_of_bonding": 3, "is_polar": false, "nearest_neighbours_Å": {"Sc–Po": 3.02, "Li–Po": 3.03}, "neighbours": {"Li": "6 Po at 3.03 Å [octahedron]", "Sc": "6 Po at 3.02 Å [octahedron]", "Po": "3 Sc at 3.02 Å and 3 Li at 3.03 Å"}, "shortest_distances_of_other_pairs_Å": {"Li–Sc": 3.55}, "lowest_mixture_of_other_formulas": [{"formula": "Sc2Po3", "space_group": "P-1", "share_of_atoms": 0.625, "formation_energy_eV_per_atom": -1.115, "structure_is_by_analogy": true}, {"formula": "Li2Po", "space_group": "Fm-3m", "share_of_atoms": 0.375, "formation_energy_eV_per_atom": -0.981, "structure_is_by_analogy": true}], "energy_above_that_mixture_meV_per_atom": -43}, "structure": {"cell": {"a": 4.244, "c": 7.091}, "sites": [["Li", "1a", 0, 0, 0], ["Sc", "1b", 0, 0, 0.5], ["Po", "2d", "1/3", "2/3", 0.252]], "relaxed_in": "r²SCAN+rVV10", "before_relaxation": {"source": "a guess, made by putting other elements into another crystal's structure, with its cell estimated from like compounds, by learned potentials and a fit to DFT's volumes", "space_group": "P-3m1", "cell": {"a": 4.264, "c": 7.156}, "sites": [["Li", "1a", 0, 0, 0], ["Sc", "1b", 0, 0, 0.5], ["Po", "2d", "1/3", "2/3", 0.2527]]}}, "notes_on_the_results": {"notes": ["The values with spin–orbit coupling rest on a further run, with no atom moved. All the others leave it out. In our tests on six compounds, our DFT code and VASP differed by 0.01 eV per atom on average in the coupling's effect on the formation energy. The states vary steeply with energy near the Fermi level, so their average can be far from the density at that level itself.", "With a gap as narrow as this crystal's, r²SCAN+rVV10 can put the wrong valley lowest, as it does in Ge.", "The formation energy is relative to bcc Li, hcp Sc (ferromagnetic in r²SCAN+rVV10, unlike the real metal; the moments lower that metal by about 40 meV per Sc atom) and simple cubic Po.", "Another structure of this formula, one built by analogy with a form of LiScS₂, in space group R-3m, lies 20 meV per atom above the crystal.", "The relaxed crystal is itself among the listed phases, one built by analogy with a form of LiScTe₂.", "No moments survive from a start with parallel spins.", "The band gap is indirect, from Γ to L. The least direct gap lies at Γ.", "With spin–orbit coupling it has no gap, as the valence and conduction bands overlap by at least 0.18 eV."]}, "run_times": {"relaxation_and_ground_state": ["The learned potential PET-MAD, first guess at the structure, which DFT may not use (4 atoms): 10 s on 4 vCPUs (AMD EPYC).", "Our DFT code, r²SCAN+rVV10 single point, 4 runs (4 atoms): from 9 s (144 k-points) to 20 s (576 k-points) on 4 vCPUs (Intel Xeon), summing to 60 s.", "Our DFT code, r²SCAN+rVV10 relaxation (4 atoms, 196 k-points, 9 steps): 36 s on 4 vCPUs (Intel Xeon).", "Our DFT code, r²SCAN+rVV10 single point with band energies, 3 runs (4 atoms, 243 k-points): from 10 s (bands at 15 k-points) to 32 s (bands at 174 k-points) on 4 vCPUs (Intel Xeon), summing to 53 s.", "Our DFT code, r²SCAN+rVV10+SOC single point with band energies (4 atoms, 144 k-points, bands at 8 k-points): 42 s on 4 vCPUs (Intel Xeon).", "Our DFT code, r²SCAN+rVV10+SOC single point with density of states (4 atoms, 1,536 k-points): 30 s on 16 vCPUs (AMD EPYC).", "Together these used 21 vCPU-minutes."]}}